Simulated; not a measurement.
{"formula": "C6H2KN3O7", "space_group": "P2_1/m", "property": "refractive index and optical absorption", "method": {"name": "r²SCAN+rVV10 by independent particles, moved to HSE06's gap, without excitons, local fields, phonons or spin–orbit coupling", "program": "dft", "known_error": "In our tests on 54 crystals with direct gaps over 1.2 eV, it missed the refractive index measured below the gap by 3% on average, while Abbe numbers were about a quarter too high, and absorption near the edge was often only half the measured."}, "notes": ["Local fields, which are strong in a molecule or a molecular ion, would lower the index most along its bonds, and can halve the birefringence, though they hardly changed a carbonate's.", "The onsets share the error of HSE06's gap. In our tests on 150 semiconductors to which it gave 1 to 4 eV, HSE06 missed the measured gap by 0.3 eV on average, and was up to about 1 eV too narrow in ionic ones.", "Coordinates of k are in the reciprocal axes of the conventional cell.", "The remaining notes are on the crystal's structure and ground state.", "The gap in r²SCAN+rVV10 is typically 20 to 30% too narrow, by our tests."], "values": {"refractive_index_at_long_wavelengths": 1.98, "electronic_permittivity": 3.92, "refractive_index_at_589_nm": 2.2, "refractive_index_at_589_nm_by_polarisation": {"at 44° from a": 1.5, "along b": 2.31, "at 33° from c": 2.62}, "birefringence_at_long_wavelengths": 0.819, "birefringence_at_589_nm": 1.118, "abbe_number": null, "onset_of_direct_absorption_at_1_per_μm_eV": 2.67, "onset_above_band_gap_eV": 0.02, "onset_of_direct_absorption_at_10_per_μm_eV": 2.74, "direct_absorption_at_589_nm_per_μm": 0, "efficiency_of_an_ideal_solar_cell_0.5_μm_thick_by_direct_absorption_percent": 9.3}, "structure": {"cell": {"a": 4.271, "b": 10.503, "c": 9.555, "beta": 100.42}, "sites": [["K", "2e", 0.0406, 0.25, 0.3589], ["C", "2e", 0.2482, 0.25, 0.9032], ["C", "2e", 0.5651, 0.25, 0.6635], ["C", "4f", 0.3314, 0.1342, 0.8488], ["C", "4f", 0.4911, 0.1342, 0.7365], ["O", "2e", 0.661, 0.25, 0.5491], ["O", "4f", 0.0049, 0.1468, 0.0662], ["O", "4f", 0.2099, 0.5073, 0.3854], ["O", "4f", 0.4549, 0.5841, 0.7266], ["N", "2e", 0.0769, 0.25, 0.0187], ["N", "4f", 0.4177, 0.512, 0.3117], ["H", "4f", 0.2728, 0.0452, 0.895]], "relaxed_in": "r²SCAN+rVV10", "starting_structure": "a measured one from the Crystallography Open Database"}, "ground_state": {"method": "r²SCAN+rVV10", "program": "dft", "energy_above_hull_meV_per_atom": 652, "magnetic_order": "none"}, "notes_on_the_results": {"notes": ["Every transition is moved up by 0.70 eV, which makes the least direct gap 2.66 eV, as in HSE06. That is also its band gap, to within 0.02 eV.", "The transition across r²SCAN+rVV10's least direct gap, at the zone-boundary point k = (0.5, 0, −0.5), is forbidden or nearly so: its Kane energy 2|p|²/m is under 0.01 eV. The first transition at that point whose mean Kane energy is 1 eV or more lies 0.43 eV higher. But absorption is strong just above that gap, so the transition across the least direct gap doesn't describe the edge.", "Some polarisation reaches 1 per μm at 2.66 eV, and at 3.12 eV all of them do, a spread of 0.45 eV. The first polarisation lies along b and the last at 46° from a, 90° apart.", "Up to 10 eV, the mean ε₂, smoothed, has peaks of 4.9 at 3.2 eV, 3.7 at 5.4 eV, 0.79 at 6.8 eV and 1.1 at 8.0 eV.", "The mean index rises by 0.3458 from 656 to 486 nm, for an Abbe number of 3.5, which doesn't count, since the crystal absorbs at or near those wavelengths.", "Sunlight (AM1.5G) offers 4.4 mA/cm² above the band gap of 2.66 eV, of which a film 500 nm thick on a mirror, with no reflection at its front, absorbs 4.3. With only the radiative loss of a perfect absorber with that gap, a film's efficiency would be 9.3%.", "The remaining notes are on the crystal's structure and ground state.", "Its volume ends 7% smaller and its cell's c ends 7% shorter than in the measured structure from which it began."]}, "run_times": {"this_property": ["HSE06 single point with band energies (38 atoms, 24 k-points, bands at 6 k-points): 45 s on 16 vCPUs (AMD EPYC).", "r²SCAN+rVV10 single point with independent-particle optics, 2 runs (38 atoms, 48 k-points): 25 s (1 k-point for the optics, 51 empty bands) and 8.3 min (98 empty bands) on 16 vCPUs (AMD EPYC).", "Together these used 2.5 vCPU-hours."]}}